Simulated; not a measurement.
{"series": "Ions by the loss of Cl from AlClₙ(NH3), in the gas", "what_changes": "the number of Cl ligands, n", "about": "These values are gathered from the members' own records, and the series may have further members that aren't given here. A pair of members is compared in the methods that have both. The methods disagree on it if two put it in opposite orders, each by more than any stated margin, and it's otherwise too close to tell if one is within that margin. Signs are counted likewise. A percentage is null where the mean size is within the margin. Agreement between methods doesn't show that they're right.", "quantities": [{"quantity": "the threshold at 0 K of dissociative attachment, with the electron on what is lost, in eV"}, {"quantity": "the threshold at 0 K of dissociative ionisation, in eV", "methods_and_checks": ["A threshold is the least energy that an electron has to bring for the parts at rest, with no barrier or resonance calculated, and a negative one means that the step gives out energy. Single points in PySCF, in a triple-zeta basis with diffuse functions (quadruple zeta for CCSD(T)), on ωB97X-D3(BJ) structures, with a shared spin–orbit shift and, unless the value is vertical, zero-point energy. A member may never have been made. Each ion has the lowest form that any start reached. Other isomers weren't searched for, and may lie lower. The check that follows covers only the members that are marked as within it. On 16 measured thresholds of dissociative ionisation (of halomethanes, three hydrides and three carbonyls), ωB97M-V is off by a mean of 0.25 eV (2.1%), which passes the limit of 3% that was set beforehand, as do its trends."], "members": [{"member": "e⁻ + AlCl(NH3) → Al(NH3)⁺ + Cl + 2 e⁻", "ωB97M-V": 9.98, "PBE0-D3(BJ)": 10.1, "r²SCAN-D4": 10.22, "B2GP-PLYP-D3(BJ)": 9.98, "CCSD(T)": 10.08}, {"member": "e⁻ + AlCl2(NH3) → AlCl(NH3)⁺ + Cl + 2 e⁻", "ωB97M-V": 10.88, "PBE0-D3(BJ)": 10.93, "r²SCAN-D4": 11.0, "B2GP-PLYP-D3(BJ)": 10.86, "CCSD(T)": 10.97}, {"member": "e⁻ + AlCl3(NH3) → AlCl2(NH3)⁺ + Cl + 2 e⁻", "ωB97M-V": 11.45, "PBE0-D3(BJ)": 11.43, "r²SCAN-D4": 11.48, "B2GP-PLYP-D3(BJ)": 11.4, "CCSD(T)": 11.47}], "agreement": {"margin": 0.05, "all methods": {"on_each_member's_sign": {"agree": 3, "disagree": 0}, "on_each_pair's_order": {"agree": 3, "disagree": 0}}, "PBE0-D3(BJ) against ωB97M-V": {"on_each_member's_sign": {"agree": 3, "disagree": 0}, "on_each_pair's_order": {"agree": 3, "disagree": 0}, "mean_difference": 0.05, "mean_absolute_difference_as_percent_of_the_mean_size": 0.6, "mean_absolute_difference_in_changes_between_members_as_percent_of_their_mean_size": 9.5}, "r²SCAN-D4 against ωB97M-V": {"on_each_member's_sign": {"agree": 3, "disagree": 0}, "on_each_pair's_order": {"agree": 3, "disagree": 0}, "mean_difference": 0.13, "mean_absolute_difference_as_percent_of_the_mean_size": 1.2, "mean_absolute_difference_in_changes_between_members_as_percent_of_their_mean_size": 14.3}, "B2GP-PLYP-D3(BJ) against ωB97M-V": {"on_each_member's_sign": {"agree": 3, "disagree": 0}, "on_each_pair's_order": {"agree": 3, "disagree": 0}, "mean_difference": -0.0233, "mean_absolute_difference_as_percent_of_the_mean_size": 0.2, "mean_absolute_difference_in_changes_between_members_as_percent_of_their_mean_size": 3.4}, "CCSD(T) against ωB97M-V": {"on_each_member's_sign": {"agree": 3, "disagree": 0}, "on_each_pair's_order": {"agree": 3, "disagree": 0}, "mean_difference": 0.07, "mean_absolute_difference_as_percent_of_the_mean_size": 0.6, "mean_absolute_difference_in_changes_between_members_as_percent_of_their_mean_size": 5.4}}}, {"quantity": "the threshold at 0 K of dissociative attachment, with the electron on what remains, in eV"}]}